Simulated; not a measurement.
{"formula": "Y2Co17", "space_group": "R-3m", "property": "magnetic moments under pressure", "method": {"name": "r²SCAN, from cells of slightly less and more volume with the shape and atoms relaxed, at 0 K", "program": "dft", "known_error": "In our tests of r²SCAN on three strongly magnetic metals, the net moment's fall with pressure was within 12% of the measured one in two of them, but three times too small in YFe₂, and in 29 crystals whose d ln m/d ln V was 1 or more, another meta-GGA found no magnetic order in half, and typically differed by a factor of two in the rest."}, "notes": ["The remaining notes are on the crystal's structure and ground state.", "r²SCAN can give a metal moments that are too large, or that the real one lacks, and can choose the wrong order."], "caution": "Some of these results are doubtful; see the notes after them.", "values": {"log_moment_slope_with_log_volume": 0.63, "hydrostatic_bulk_modulus_GPa": 157}, "structure": {"cell": {"a": 8.266, "c": 12.099}, "sites": [["Y", "6c", 0, 0, 0.3437], ["Co", "6c", 0, 0, 0.0943], ["Co", "9d", 0.5, 0, 0.5], ["Co", "18f", 0.2904, 0, 0], ["Co", "18h", 0.1653, 0.8347, 0.1774]], "relaxed_in": "r²SCAN", "starting_structure": "a calculated one from the Materials Project"}, "ground_state": {"method": "r²SCAN", "program": "dft", "energy_above_hull_meV_per_atom": 0, "magnetic_order": "ferromagnetic"}, "notes_on_the_results": {"notes": ["With 2% less and more volume (steps of 0.02 in ln V), and the shape and atoms relaxed, in the same magnetic order, the pressure changes by +3.31 and −2.98 GPa, which is a bulk modulus of 157 GPa. Each 1% of volume changes a by 0.33% and c by 0.35%.", "The integral of the spin density's size, which is 1.91 μB per atom, changes by −1.32% when squeezed and by +1.20% when stretched, so d ln m/d ln V is 0.63. The net moment changes by −0.385 and +0.342 μB per formula unit.", "Its elastic constants didn't settle whether the structure is mechanically stable, and these results are for it with its symmetry kept."]}, "run_times": {"this_property": ["r²SCAN relaxation in a fixed cell, 5 runs (19 atoms, 400 k-points, spin-polarised): from 57 s (3 steps) to 2.0 min (2 steps) on 16 vCPUs, summing to 6.6 min."]}}